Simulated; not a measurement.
{"formula": "NiZr6N4", "space_group": "Cmcm", "property": "relaxed structure and formation energy", "method": {"name": "r²SCAN", "program": "dft", "known_error": "On compounds other than oxides and halides in our tests, it missed measured formation enthalpies by 0.06 eV per atom and volumes by 1.6% on average. Its competing phases and elements may have used any of our builds. Put on one zero, their energies agreed within 0.13 meV per atom in nine of ten, but about one magnetic run in fifty ended in another state."}, "notes": ["A learned potential took the relaxation's first steps, and DFT finished it. No distortion of lower symmetry was looked for, except any that an order of spins or orbitals brings, so the crystal may be unstable against one.", "The hull is built from a list of measured and predicted phases of these elements, in the same method. Most of those were relaxed by a learned potential and then loosely by DFT, which in a few left the potential's cell as it was.", "In our tests the cohesive energies of 22 transition metals missed by 0.4 eV per atom on average, and a compound carries its elements' errors in proportion.", "The states at the Fermi level are averaged over about 0.1 eV.", "A label such as Zr1 counts that element's sites, in the structure's order.", "Our list of phases has no other structure of this formula, so none was compared."], "structure": {"cell": {"a": 3.278, "b": 10.959, "c": 17.076}, "sites": [["Ni", "4c", 0, 0.1577, 0.25], ["Zr", "4a", 0, 0, 0], ["Zr", "4c", 0, 0.8391, 0.25], ["Zr", "8f", 0, 0.2751, 0.0797], ["Zr", "8f", 0, 0.4602, 0.6545], ["N", "8f", 0, 0.0941, 0.6211], ["N", "8f", 0, 0.3634, 0.5397]], "relaxed_in": "r²SCAN", "before_relaxation": {"source": "a calculated one from the Alexandria database", "space_group": "Cmcm", "cell": {"a": 3.305, "b": 11.018, "c": 17.149}, "sites": [["Ni", "4c", 0, 0.1589, 0.25], ["Zr", "4a", 0, 0, 0], ["Zr", "4c", 0, 0.8386, 0.25], ["Zr", "8f", 0, 0.2755, 0.0794], ["Zr", "8f", 0, 0.4609, 0.6538], ["N", "8f", 0, 0.094, 0.622], ["N", "8f", 0, 0.363, 0.5401]]}}, "values": {"formation_energy_eV_per_atom": -1.542, "energy_above_hull_meV_per_atom": 0, "cohesive_energy_eV_per_atom": 6.81, "band_gap_eV": 0.0, "states_at_fermi_level_per_eV_per_atom": 0.45, "unenhanced_sommerfeld_coefficient_mJ_per_K2_per_mol_of_atoms": 1.06, "density_g_per_cm3": 7.17, "volume_Å3_per_atom": 13.94, "magnetic_order": "none", "dimensions_of_bonding": 3, "is_polar": false, "nearest_neighbours_Å": {"Zr–N": 2.23, "Ni–Zr": 2.58}, "neighbours": {"Ni": "8 Zr (2 at 2.58, 4 at 2.65 and 2 at 3.18 Å)", "Zr1": "6 N (2 at 2.31 and 4 at 2.32 Å) and 12 Zr at 3.14 to 3.31 Å [ZrN₆ octahedron]", "Zr2": "2 N at 2.32 Å (143° apart), 2 Ni at 2.58 Å and 10 Zr (4 at 3.19, 2 at 3.28 and 4 at 3.41 Å)", "Zr3": "5 N (1 at 2.26, 2 at 2.29 and 2 at 2.34 Å), 12 Zr at 3.17 to 3.41 Å and 1 Ni at 3.18 Å", "Zr4": "3 N (1 at 2.23 and 2 at 2.27 Å), 2 Ni at 2.65 Å and 10 Zr at 3.14 to 3.31 Å", "N1 and N2": "6 Zr at 2.23 to 2.34 Å"}, "shortest_distances_of_other_pairs_Å": {"Ni–Ni": 3.28}, "lowest_mixture_of_other_formulas": [{"formula": "ZrN", "space_group": "P6_3/mmc", "share_of_atoms": 0.545, "formation_energy_eV_per_atom": -1.953, "structure_is_from": "our own calculations"}, {"formula": "Zr3NiN", "space_group": "Cmcm", "share_of_atoms": 0.455, "formation_energy_eV_per_atom": -1.049, "structure_is_from": "Alexandria"}], "energy_above_that_mixture_meV_per_atom": 0}, "notes_on_the_results": {"notes": ["Through its 2 to 6 N, each Zr shares edges with 0 to 12 Zr, and corners with 6 to 10 Zr (Zr–N–Zr 88 to 180°). That count leaves out Ni.", "The formation energy is relative to ferromagnetic fcc Ni, ω-Zr (lower in r²SCAN than its usual form) and N₂ molecules.", "The ZrN in the mixture lies 16 meV per atom below a measured form, which is in space group Fm-3m (COD 1538058).", "The relaxed crystal is itself among the listed phases, one from Alexandria.", "No lower state came from starting with parallel or opposed spins."]}, "run_times": {"relaxation_and_ground_state": ["The learned potential PET-OMat, first guess at the structure, which DFT may not use (22 atoms): 7 s on 4 vCPUs (Intel Xeon).", "r²SCAN single point, 2 runs (22 atoms): 20 s (96 k-points, light settings) and 57 s (40 k-points, spin-polarised) on 4 vCPUs (Intel Xeon).", "r²SCAN single point, 7 runs: from 8 s (22 atoms, 96 k-points, spin-polarised, light settings) to 58 s (44 atoms, 48 k-points, spin-polarised, light settings) on 16 vCPUs, summing to 3.7 min.", "r²SCAN relaxation (22 atoms, 160 k-points, 6 steps): 22 s on 16 vCPUs (Intel Xeon).", "r²SCAN single point with band energies (22 atoms, 160 k-points, bands at 143 k-points): 40 s on 16 vCPUs (Intel Xeon).", "Together these used 81 vCPU-minutes."]}}